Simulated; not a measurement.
{"formula": "CaMgPuO6", "space_group": "P-31c", "property": "refractive index and optical absorption", "method": {"name": "r²SCAN by independent particles, moved to HSE06's gap, without excitons, local fields, phonons or spin–orbit coupling", "program": "dft", "known_error": "In our tests on 54 crystals with direct gaps over 1.2 eV, it missed the refractive index measured below the gap by 3% on average, while Abbe numbers were about a quarter too high, and absorption near the edge was often only half the measured."}, "notes": ["The onsets share the error of HSE06's gap. In our three tests on gaps that end in an empty f level, HSE06 without spin–orbit coupling lay 0 to 1.1 eV above the measured optical gap.", "The remaining notes are on the crystal's structure and ground state.", "The ground state's two gaps alone don't show whether spin–orbit coupling has inverted the bands.", "Where empty 5f levels set the gap, that in r²SCAN can be far narrower than a hybrid functional's, and we haven't tested it against measurement.", "With spin–orbit coupling a gap in r²SCAN is usually too narrow, unless the bands are inverted, so it needn't be nearer the real one than the gap without."], "caution": "Some of these results are doubtful; see the notes after them.", "structure": {"cell": {"a": 5.35, "c": 9.784}, "sites": [["Ca", "2b", 0, 0, 0], ["Mg", "2c", "1/3", "2/3", 0.25], ["Pu", "2d", "2/3", "1/3", 0.25], ["O", "12i", 0.0165, 0.3696, 0.6415]], "relaxed_in": "r²SCAN", "starting_structure": "a calculated one from the Alexandria database"}, "values": {"refractive_index_at_long_wavelengths": 2.18, "electronic_permittivity": 4.75, "refractive_index_at_589_nm": 2.37, "refractive_index_at_589_nm_by_polarisation": {"across c": 2.39, "along c": 2.32}, "birefringence_at_long_wavelengths": 0.093, "birefringence_at_589_nm": 0.075, "abbe_number": null, "onset_of_direct_absorption_at_1_per_μm_eV": 2.34, "onset_above_band_gap_eV": 0.08, "onset_of_direct_absorption_at_10_per_μm_eV": 2.52, "direct_absorption_at_589_nm_per_μm": 0, "efficiency_of_an_ideal_solar_cell_0.5_μm_thick_by_direct_absorption_percent": 14.3}, "ground_state": {"method": "r²SCAN", "program": "dft", "energy_above_hull_meV_per_atom": 163, "magnetic_order": "none"}, "notes_on_the_results": {"notes": ["Every transition is moved up by 1.72 eV, which makes the least direct gap 2.26 eV, as in HSE06. That is also its band gap.", "The transition across r²SCAN's least direct gap, at Γ, is forbidden or nearly so: its Kane energy 2|p|²/m is under 0.01 eV. No transition at that point up to 3.0 eV higher has a mean Kane energy of 1 eV.", "The polarisations' onsets lie close together: their spread, from where one reaches 1 per μm to where all do, is 0.01 eV.", "Up to 9 eV, the mean ε₂, smoothed by 0.1 eV, has 5 peaks, of which the lowest in energy and the most prominent are 1.6 at 2.6 eV, 7.5 at 4.2 eV, 10 at 7.3 eV and 6.2 at 8.7 eV.", "The mean index rises by 0.1238 from 656 to 486 nm, for an Abbe number of 11.0, which doesn't count, since the crystal absorbs at or near those wavelengths.", "Sunlight (AM1.5G) offers 9.5 mA/cm² above the band gap of 2.26 eV, of which a film 500 nm thick on a mirror, with no reflection at its front, absorbs 7.9. With only the radiative loss of a perfect absorber with that gap, a film's efficiency would be 14.3%. That is as uncertain as the absorption near the edge.", "The shift exceeds the gap that it corrects, so the strength of the absorption near the edge is uncertain. If p, d or f levels of Pu form a band edge, spin–orbit coupling mixes them, which can brighten a weak or forbidden transition, though not one that parity forbids. r²SCAN misplaces the f levels of Pu, so the transitions from or to them are unreliable.", "Spin–orbit coupling, which is left out, narrows the least direct gap by 0.41 eV, and may move the onsets by as much. The absorption at 589 nm could then be much stronger. A solar cell's efficiency could be far from this one."]}, "run_times": {"this_property": ["HSE06 single point with band energies (18 atoms, 75 k-points, bands at 3 k-points): 2.9 min on 16 vCPUs (Intel Xeon).", "r²SCAN single point with independent-particle optics, 2 runs (18 atoms, 196 k-points): 54 s (1 k-point for the optics, 58 empty bands) and 21 min (87 empty bands, k·p interpolation between the k-points) on 4 vCPUs (Intel Xeon).", "Together these used 2.2 vCPU-hours."]}}